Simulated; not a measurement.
{"material": "ReB₂ on β-Ga₂O₃(001)", "family": "contacts to zinc oxide and gallium oxide", "design": {"semiconductor": "beta-Ga2O3", "face": "(001)", "contact": "ReB2"}, "name": "ReB₂ on β-Ga₂O₃(001)", "semiconductor": "beta-Ga2O3", "semiconductor_face": "(001)", "contact": "ReB2", "contact_structure": "relaxed from COD 2310090", "contact_space_group": "P6_3/mmc", "spin": "none, so any magnetic order is left out", "terminating_element": null, "segregated_element": null, "method": "Periodic cells of alternating semiconductor and contact, each with two interfaces and its own orientation of the contact, which takes the strain. The learned potential PET-MAD chose each cell's endings and arrangement. The DFT code then relaxed all but the semiconductor's middle in r²SCAN (PAW, 480 eV). A barrier joins r²SCAN's Fermi level to the bulk's HSE06 band edges through the electrostatic potential in that middle. It and the interface energy are means of the cell's two interfaces. The interface energy is against the bulk semiconductor and the strained contact, whose strain energy is the learned potential's, at the chemical potentials given, which are in the middle of any range that is left free, and against the pure element for any added atoms. That with no reservoir has each cell at the potentials that favour it least, of those that the two crystals allow. A relaxation has settled once its forces are under 0.12 eV/Å and the next step promises under 0.03 eV, or once they are under 0.35 eV/Å and two steps have gained under 0.03 eV.", "check_against_measurements": {"summary": "This method failed its comparison with measurements on such contacts. Against published electron barriers of 28 contacts on ZnO and β-Ga₂O₃, it was 0.57 eV off (root mean square), and 0.28 eV too low on average. The difference between two contacts was 0.75 eV off, which is worse than the 0.25 eV of predicting none, as it makes barriers vary with the metal far more than measured ones do. Compounds and interface energies are unchecked. That comparison came before the search was made to favour stoichiometric faces, and a rerun of most of its cases was still worse than predicting none. The calculated gaps of ZnO and β-Ga₂O₃ are only 2.50 and 4.19 eV, against a measured 3.35 (as quoted in Allen's thesis, University of Canterbury, 2008) and 4.88 (as quoted by Mock et al., Physical Review B 96, 245205, 2017), so hole barriers are probably too low. So these values are this method's, and aren't known to be a real contact's.", "properties": {}}, "notes": ["with one cell, the barrier is that of the arrangement found, and another search could give a different one", "every interface is clean and at 0 K; the search lets the outer 3 to 4 Å of each crystal mix, which for a reactive metal can take up most or all of the contact, as that may be only 11 Å thick", "the search is short and can miss the lowest arrangement, and the barriers have no image lowering or band bending", "the k-mesh is shifted to leave out the zone's centre, so states at a band's very edge aren't sampled; a negative barrier means that the Fermi level lies in the band, and its size is rough", "in choosing the cells, any more or less O than a stoichiometric face has was priced at whichever end of the semiconductor's range of chemical potentials favours it least"], "caution": "Some of these results are doubtful; see the notes after them.", "electron_barrier_eV": 0.3, "hole_barrier_eV": 3.88, "hse06_band_gap_eV": 4.19, "interface_energy_J_per_m2": 3.45, "interface_energy_with_no_reservoir_J_per_m2": 3.56, "values_are": "means over the cells", "cells_without_a_result": 0, "barrier_standard_error_eV": 0.28, "barrier_standard_error_is": "from the difference between a cell's two interfaces", "chemical_potentials_against_the_elements_eV": {"Ga": -2.61, "O": -1.74, "Re": -0.69, "B": -0.34}, "cells": [{"contact_face": "(0001)", "contact_strains_percent": [-0.5, -6.8], "area_angstrom2": 74.5, "formula": "B85Ga64O96Re44", "electron_barrier_eV": 0.3, "hole_barrier_eV": 3.88, "interface_energy_J_per_m2": 3.45, "rough_electron_barriers_at_the_semiconductors_upper_and_lower_faces_from_the_field_in_its_middle_eV": [0.59, 0.02], "k_mesh": [4, 4, 1], "largest_force_eV_per_angstrom": 0.086, "relaxation_settled": true, "thickest_mixed_layer_angstrom": 0.0, "contact_atoms": 129, "contact_atoms_over_3.6_angstrom_from_the_semiconductors": 91, "structure_from_the_learned_potential": {"lattice_angstrom": [[4.557, 6.128, 0.0], [-7.596, 6.128, 0.0], [-0.739, -1.814, 38.699]], "species": ["B", "B", "B", "B", "B", "B", "B", "B", "B", "B", "B", "Re", "Re", "Re", "Re", "Re", "Re", "Re", "Re", "Re", "Re", "Re", "B", "B", "B", "B", "B", "B", "B", "B", "B", "B", "O", "O", "O", "O", "O", "Ga", "Ga", "Ga", "Ga", "O", "O", "O", "Ga", "Ga", "Ga", "Ga", "O", "O", "O", "O", "O", "O", "O", "O", "Ga", "Ga", "Ga", "Ga", "O", "O", "O", "O", "Ga", "Ga", "Ga", "Ga", "O", "O", "O", "O", "O", "O", "O", "O", "Ga", "Ga", "Ga", "Ga", "O", "O", "O", "O", "Ga", "Ga", "Ga", "Ga", "O", "O", "O", "O", "O", "O", "O", "O", "Ga", "Ga", "Ga", "Ga", "O", "O", "O", "O", "Ga", "Ga", "Ga", "Ga", "O", "O", "O", "O", "O", "O", "O", "O", "Ga", "Ga", "Ga", "Ga", "O", "O", "O", "O", "Ga", "Ga", "Ga", "Ga", "O", "O", "O", "O", "O", "O", "O", "O", "Ga", "Ga", "Ga", "Ga", "O", "O", "O", "O", "Ga", "Ga", "Ga", "Ga", "O", "O", "O", "O", "O", "O", "O", "O", "Ga", "Ga", "Ga", "Ga", "O", "O", "O", "O", "Ga", "Ga", "Ga", "Ga", "O", "O", "O", "O", "O", "O", "O", "O", "Ga", "Ga", "Ga", "Ga", "O", "O", "O", "O", "Ga", "Ga", "Ga", "Ga", "O", "O", "O", "O", "B", "B", "B", "B", "B", "B", "B", "B", "B", "Re", "Re", "Re", "Re", "Re", "Re", "Re", "Re", "Re", "Re", "Re", "B", "B", "B", "B", "B", "B", "B", "B", "B", "B", "B", "B", "B", "B", "B", "B", "B", "B", "B", "B", "B", "B", "Re", "Re", "Re", "Re", "Re", "Re", "Re", "Re", "Re", "Re", "Re", "B", "B", "B", "B", "B", "B", "B", "B", "B", "B", "B", "B", "B", "B", "B", "B", "B", "B", "B", "B", "B", "B", "Re", "Re", "Re", "Re", "Re", "Re", "Re", "Re", "Re", "Re", "Re", "B", "B", "B", "B", "B", "B", "B", "B", "B", "B", "B"], "cartesian_positions_angstrom": [[-4.055, 7.453, -15.232], [0.803, 8.046, -15.194], [0.925, 5.26, -15.193], [1.063, 2.463, -15.189], [-1.552, 6.366, -15.186], [-3.912, 4.704, -15.177], [-4.176, 10.27, -15.182], [3.273, 6.924, -15.167], [-1.706, 9.134, -15.171], [-1.417, 3.585, -15.169], [-6.408, 5.811, -15.16], [0.072, 6.606, -13.723], [-4.871, 8.8, -13.723], [-2.567, 10.443, -13.674], [2.514, 5.457, -13.67], [-2.156, 2.152, -13.654], [-2.486, 7.646, -13.676], [-4.793, 6.037, -13.67], [-0.075, 9.354, -13.65], [0.224, 3.822, -13.649], [-2.29, 4.946, -13.65], [0.316, 1.021, -13.614], [1.123, 2.447, -12.236], [-3.974, 4.669, -12.195], [-1.443, 3.638, -12.156], [-4.117, 10.366, -12.146], [-1.535, 8.673, -12.131], [1.827, 3.936, -12.084], [3.272, 6.718, -12.068], [-3.221, 6.235, -12.002], [-0.692, 5.163, -11.988], [-6.092, 6.774, -11.898], [-0.275, 6.032, -10.983], [3.123, 6.604, -10.71], [-1.517, 8.863, -10.713], [-3.038, 6.507, -10.635], [-6.035, 6.375, -10.607], [-4.383, 3.674, -10.448], [-3.222, 9.765, -10.398], [-1.54, 3.217, -10.179], [1.522, 3.317, -10.105], [1.362, 8.464, -9.866], [-4.485, 8.561, -9.696], [0.014, 2.392, -9.584], [-1.533, 6.382, -9.512], [1.543, 6.642, -9.455], [-4.512, 6.695, -9.356], [0.036, 0.532, -9.35], [1.512, 4.771, -8.893], [-3.026, 10.887, -8.891], [-4.551, 4.743, -8.876], [-1.563, 4.593, -8.835], [-0.069, 6.748, -8.258], [-2.974, 6.745, -8.103], [3.018, 6.759, -8.092], [-6.04, 6.764, -8.044], [-1.502, 10.96, -7.445], [-3.046, 4.806, -7.416], [3.039, 4.854, -7.404], [-0.01, 4.818, -7.412], [-1.52, 9.038, -7.311], [-3.051, 2.9, -7.142], [-4.56, 9.093, -7.076], [0.005, 2.95, -7.019], [-0.026, 8.07, -6.844], [-3.028, 8.108, -6.804], [-1.524, 1.967, -6.757], [-6.066, 8.103, -6.736], [-3.022, 11.308, -6.291], [-4.555, 5.167, -6.285], [1.503, 5.234, -6.288], [-1.521, 5.201, -6.284], [-0.014, 7.62, -5.078], [-1.522, 1.453, -5.024], [-3.032, 7.622, -5.054], [-6.072, 7.576, -5.012], [-3.038, 10.878, -4.484], [-4.557, 4.751, -4.484], [1.519, 4.751, -4.484], [-1.519, 4.751, -4.484], [0.0, 3.757, -4.196], [-4.557, 9.885, -4.196], [-3.038, 3.757, -4.196], [-1.519, 9.885, -4.196], [0.0, 1.848, -3.866], [-4.557, 7.976, -3.866], [1.519, 7.976, -3.866], [-1.519, 7.976, -3.866], [-3.038, 12.213, -3.178], [-4.557, 6.085, -3.178], [1.519, 6.085, -3.178], [-1.519, 6.085, -3.178], [0.0, 8.141, -2.462], [-1.519, 2.013, -2.462], [-3.038, 8.141, -2.462], [-6.076, 8.141, -2.462], [0.0, 6.251, -1.775], [3.038, 6.251, -1.775], [-3.038, 6.251, -1.775], [-6.076, 6.251, -1.775], [0.0, 4.341, -1.445], [3.038, 4.341, -1.445], [-3.038, 4.341, -1.445], [-1.519, 10.469, -1.445], [0.0, 9.476, -1.156], [-1.519, 3.348, -1.156], [-3.038, 9.476, -1.156], [1.519, 3.348, -1.156], [0.0, 0.476, -0.616], [-4.557, 6.604, -0.616], [1.519, 6.604, -0.616], [-1.519, 6.604, -0.616], [0.0, 9.008, 0.616], [-1.519, 2.88, 0.616], [-3.038, 9.008, 0.616], [1.519, 2.88, 0.616], [0.0, 0.008, 1.156], [-4.557, 6.136, 1.156], [1.519, 6.136, 1.156], [-1.519, 6.136, 1.156], [0.0, 5.143, 1.445], [3.038, 5.143, 1.445], [-3.038, 5.143, 1.445], [-6.076, 5.143, 1.445], [0.0, 3.233, 1.775], [-4.557, 9.361, 1.775], [-3.038, 3.233, 1.775], [-1.519, 9.361, 1.775], [0.0, 1.343, 2.462], [-4.557, 7.471, 2.462], [1.519, 7.471, 2.462], [-1.519, 7.471, 2.462], [0.0, 9.527, 3.178], [-1.519, 3.399, 3.178], [-3.038, 9.527, 3.178], [1.519, 3.399, 3.178], [0.0, 7.636, 3.866], [-1.519, 1.509, 3.866], [-3.038, 7.636, 3.866], [-6.076, 7.636, 3.866], [0.0, 5.727, 4.196], [3.038, 5.727, 4.196], [-3.038, 5.727, 4.196], [-6.076, 5.727, 4.196], [-4.557, 4.734, 4.484], [-1.519, 4.734, 4.484], [-3.038, 10.861, 4.484], [1.519, 4.734, 4.484], [0.003, 1.875, 5.022], [-4.56, 8.014, 5.039], [1.517, 8.022, 5.026], [-1.516, 8.033, 5.03], [-4.562, 4.325, 6.304], [-1.528, 4.265, 6.276], [-3.032, 10.445, 6.297], [1.526, 4.275, 6.277], [-0.0, 1.356, 6.751], [1.505, 7.501, 6.759], [-4.54, 7.51, 6.783], [-1.507, 7.548, 6.78], [-3.015, 6.551, 7.073], [-0.009, 6.524, 7.08], [3.025, 6.54, 7.099], [-6.065, 6.573, 7.188], [-0.006, 4.622, 7.404], [3.038, 4.656, 7.431], [-3.037, 4.673, 7.436], [-1.515, 10.802, 7.471], [0.001, 2.693, 8.052], [-3.057, 2.723, 8.078], [-1.507, 8.892, 8.1], [-4.551, 8.861, 8.117], [-1.539, 4.735, 8.864], [1.524, 4.713, 8.866], [-3.018, 10.912, 8.912], [-4.53, 4.787, 8.962], [-1.572, 2.777, 9.334], [1.546, 2.766, 9.341], [0.005, 8.994, 9.405], [-3.032, 9.025, 9.452], [-3.053, 7.17, 9.693], [-0.003, 7.116, 9.711], [3.036, 7.058, 9.778], [-6.01, 7.094, 10.01], [-1.544, 6.157, 10.142], [1.478, 6.082, 10.168], [-3.038, 12.243, 10.338], [-4.452, 6.109, 10.399], [-0.042, 3.052, 10.493], [-1.47, 9.272, 10.717], [-3.063, 3.074, 10.741], [-4.453, 9.338, 10.845], [0.122, 3.376, 11.729], [-4.101, 9.948, 12.018], [-1.306, 9.227, 12.027], [-3.208, 2.842, 12.054], [0.942, 4.971, 12.176], [-1.608, 5.961, 12.201], [-3.259, 5.836, 12.207], [-3.298, 11.456, 12.239], [1.628, 6.445, 12.304], [0.222, 3.48, 13.736], [2.382, 7.871, 13.727], [-0.093, 9.016, 13.741], [-2.569, 10.09, 13.75], [0.339, 0.666, 13.735], [2.535, 5.094, 13.76], [-0.032, 6.214, 13.761], [-4.802, 5.707, 13.735], [-2.313, 4.522, 13.757], [-2.456, 7.34, 13.765], [-4.916, 8.453, 13.819], [-3.189, 5.881, 15.22], [-0.959, 10.344, 15.24], [-3.439, 11.47, 15.238], [1.645, 6.452, 15.256], [-0.55, 2.006, 15.253], [-0.699, 4.77, 15.264], [-0.831, 7.576, 15.264], [-3.048, 3.086, 15.263], [1.793, 3.675, 15.276], [-5.663, 7.003, 15.262], [-3.316, 8.686, 15.275], [0.187, 3.44, 15.975], [0.041, 6.226, 15.967], [-2.44, 7.331, 15.96], [-4.923, 8.456, 15.97], [2.404, 7.89, 15.961], [-0.088, 9.006, 15.974], [-2.569, 10.128, 15.968], [2.543, 5.117, 15.968], [-2.307, 4.543, 15.955], [-4.786, 5.662, 15.94], [0.325, 0.66, 15.942], [-0.695, 4.761, 17.504], [-0.834, 7.545, 17.504], [-3.316, 8.66, 17.502], [1.796, 3.649, 17.506], [-3.038, 3.084, 17.5], [-0.965, 10.331, 17.497], [-3.448, 11.452, 17.492], [1.656, 6.434, 17.497], [-3.181, 5.871, 17.487], [-5.664, 6.987, 17.494], [-0.552, 1.975, 17.5], [0.186, 3.44, 19.033], [0.047, 6.224, 19.033], [-2.44, 7.336, 19.032], [-4.924, 8.452, 19.031], [2.396, 7.895, 19.036], [-0.092, 9.007, 19.035], [-2.577, 10.123, 19.03], [2.535, 5.112, 19.032], [-2.302, 4.552, 19.03], [-4.786, 5.666, 19.024], [0.325, 0.655, 19.031], [-0.694, 4.778, 19.744], [-0.834, 7.56, 19.744], [-3.317, 8.674, 19.743], [1.794, 3.663, 19.744], [-3.042, 3.104, 19.744], [-0.972, 10.345, 19.739], [-3.455, 11.462, 19.738], [1.655, 6.448, 19.742], [-3.179, 5.888, 19.734], [-5.665, 7.005, 19.738], [-0.555, 1.992, 19.743], [0.186, 3.457, 21.278], [0.05, 6.243, 21.28], [-2.439, 7.352, 21.282], [-4.92, 8.471, 21.278], [2.395, 7.91, 21.286], [-0.094, 9.023, 21.284], [-2.583, 10.138, 21.278], [2.533, 5.129, 21.282], [-2.299, 4.568, 21.276], [-4.788, 5.677, 21.261], [0.322, 0.669, 21.278], [-0.691, 4.784, 22.81], [-0.836, 7.563, 22.821], [-3.314, 8.675, 22.821], [1.798, 3.671, 22.809], [-3.04, 3.105, 22.808], [-0.989, 10.34, 22.802], [-3.462, 11.46, 22.814], [1.663, 6.452, 22.828], [-3.181, 5.885, 22.799], [-5.663, 7.003, 22.789], [-0.555, 1.995, 22.814]]}, "structure_relaxed_in_r2scan": {"lattice_angstrom": [[4.557, 6.128, 0.0], [-7.596, 6.128, 0.0], [-0.796, -1.806, 38.707]], "species": ["B", "B", "B", "B", "B", "B", "B", "B", "B", "B", "B", "Re", "Re", "Re", "Re", "Re", "Re", "Re", "Re", "Re", "Re", "Re", "B", "B", "B", "B", "B", "B", "B", "B", "B", "B", "O", "O", "O", "O", "O", "Ga", "Ga", "Ga", "Ga", "O", "O", "O", "Ga", "Ga", "Ga", "Ga", "O", "O", "O", "O", "O", "O", "O", "O", "Ga", "Ga", "Ga", "Ga", "O", "O", "O", "O", "Ga", "Ga", "Ga", "Ga", "O", "O", "O", "O", "O", "O", "O", "O", "Ga", "Ga", "Ga", "Ga", "O", "O", "O", "O", "Ga", "Ga", "Ga", "Ga", "O", "O", "O", "O", "O", "O", "O", "O", "Ga", "Ga", "Ga", "Ga", "O", "O", "O", "O", "Ga", "Ga", "Ga", "Ga", "O", "O", "O", "O", "O", "O", "O", "O", "Ga", "Ga", "Ga", "Ga", "O", "O", "O", "O", "Ga", "Ga", "Ga", "Ga", "O", "O", "O", "O", "O", "O", "O", "O", "Ga", "Ga", "Ga", "Ga", "O", "O", "O", "O", "Ga", "Ga", "Ga", "Ga", "O", "O", "O", "O", "O", "O", "O", "O", "Ga", "Ga", "Ga", "Ga", "O", "O", "O", "O", "Ga", "Ga", "Ga", "Ga", "O", "O", "O", "O", "O", "O", "O", "O", "Ga", "Ga", "Ga", "Ga", "O", "O", "O", "O", "Ga", "Ga", "Ga", "Ga", "O", "O", "O", "O", "B", "B", "B", "B", "B", "B", "B", "B", "B", "Re", "Re", "Re", "Re", "Re", "Re", "Re", "Re", "Re", "Re", "Re", "B", "B", "B", "B", "B", "B", "B", "B", "B", "B", "B", "B", "B", "B", "B", "B", "B", "B", "B", "B", "B", "B", "Re", "Re", "Re", "Re", "Re", "Re", "Re", "Re", "Re", "Re", "Re", "B", "B", "B", "B", "B", "B", "B", "B", "B", "B", "B", "B", "B", "B", "B", "B", "B", "B", "B", "B", "B", "B", "Re", "Re", "Re", "Re", "Re", "Re", "Re", "Re", "Re", "Re", "Re", "B", "B", "B", "B", "B", "B", "B", "B", "B", "B", "B"], "cartesian_positions_angstrom": [[-3.999, 7.448, -15.233], [0.841, 8.055, -15.211], [0.965, 5.261, -15.193], [1.104, 2.471, -15.216], [-1.509, 6.374, -15.189], [-3.872, 4.7, -15.209], [-4.139, 10.262, -15.21], [3.305, 6.935, -15.173], [-1.666, 9.138, -15.204], [-1.385, 3.585, -15.195], [-6.354, 5.815, -15.184], [0.118, 6.65, -13.744], [-4.854, 8.805, -13.746], [-2.541, 10.47, -13.708], [2.558, 5.442, -13.67], [-2.147, 2.155, -13.629], [-2.42, 7.66, -13.672], [-4.752, 6.055, -13.676], [-0.06, 9.357, -13.663], [0.244, 3.821, -13.63], [-2.265, 4.94, -13.659], [0.361, 1.037, -13.708], [1.157, 2.389, -12.273], [-3.915, 4.66, -12.178], [-1.401, 3.624, -12.142], [-4.054, 10.272, -12.189], [-1.417, 8.599, -12.074], [1.89, 3.887, -12.046], [3.0, 6.817, -12.068], [-3.156, 6.306, -12.007], [-0.616, 5.131, -11.966], [-5.971, 6.782, -11.931], [-0.224, 5.988, -10.919], [3.062, 6.58, -10.707], [-1.462, 8.82, -10.656], [-3.03, 6.522, -10.61], [-6.02, 6.362, -10.618], [-4.335, 3.7, -10.427], [-3.201, 9.704, -10.397], [-1.536, 3.214, -10.178], [1.55, 3.351, -10.089], [1.38, 8.473, -9.787], [-4.483, 8.553, -9.628], [0.037, 2.39, -9.595], [-1.526, 6.392, -9.509], [1.513, 6.632, -9.484], [-4.517, 6.685, -9.365], [0.034, 0.524, -9.413], [1.506, 4.776, -8.818], [-3.03, 10.886, -8.886], [-4.548, 4.75, -8.805], [-1.554, 4.606, -8.794], [-0.078, 6.761, -8.229], [-2.976, 6.753, -8.076], [3.025, 6.765, -8.088], [-6.056, 6.768, -8.037], [-1.503, 10.981, -7.45], [-3.05, 4.828, -7.409], [3.036, 4.876, -7.416], [-0.015, 4.831, -7.412], [-1.525, 9.06, -7.243], [-3.049, 2.926, -7.064], [-4.569, 9.116, -7.019], [-0.001, 2.964, -6.988], [-0.022, 8.08, -6.847], [-3.041, 8.118, -6.806], [-1.522, 1.963, -6.773], [-6.074, 8.106, -6.752], [-3.026, 11.316, -6.274], [-4.559, 5.194, -6.254], [1.499, 5.25, -6.26], [-1.52, 5.217, -6.257], [-0.014, 7.636, -5.058], [-1.519, 1.472, -5.012], [-3.034, 7.64, -5.035], [-6.074, 7.598, -5.002], [-3.038, 10.878, -4.484], [-4.557, 4.751, -4.484], [1.519, 4.751, -4.484], [-1.519, 4.751, -4.484], [0.0, 3.757, -4.196], [-4.557, 9.885, -4.196], [-3.038, 3.757, -4.196], [-1.519, 9.885, -4.196], [0.0, 1.848, -3.866], [-4.557, 7.976, -3.866], [1.519, 7.976, -3.866], [-1.519, 7.976, -3.866], [-3.038, 12.213, -3.178], [-4.557, 6.085, -3.178], [1.519, 6.085, -3.178], [-1.519, 6.085, -3.178], [0.0, 8.141, -2.462], [-1.519, 2.013, -2.462], [-3.038, 8.141, -2.462], [-6.076, 8.141, -2.462], [0.0, 6.251, -1.775], [3.038, 6.251, -1.775], [-3.038, 6.251, -1.775], [-6.076, 6.251, -1.775], [0.0, 4.341, -1.445], [3.038, 4.341, -1.445], [-3.038, 4.341, -1.445], [-1.519, 10.469, -1.445], [0.0, 9.476, -1.156], [-1.519, 3.348, -1.156], [-3.038, 9.476, -1.156], [1.519, 3.348, -1.156], [0.0, 0.476, -0.616], [-4.557, 6.604, -0.616], [1.519, 6.604, -0.616], [-1.519, 6.604, -0.616], [0.0, 9.008, 0.616], [-1.519, 2.88, 0.616], [-3.038, 9.008, 0.616], [1.519, 2.88, 0.616], [0.0, 0.008, 1.156], [-4.557, 6.136, 1.156], [1.519, 6.136, 1.156], [-1.519, 6.136, 1.156], [0.0, 5.143, 1.445], [3.038, 5.143, 1.445], [-3.038, 5.143, 1.445], [-6.076, 5.143, 1.445], [0.0, 3.233, 1.775], [-4.557, 9.361, 1.775], [-3.038, 3.233, 1.775], [-1.519, 9.361, 1.775], [0.0, 1.343, 2.462], [-4.557, 7.471, 2.462], [1.519, 7.471, 2.462], [-1.519, 7.471, 2.462], [0.0, 9.527, 3.178], [-1.519, 3.399, 3.178], [-3.038, 9.527, 3.178], [1.519, 3.399, 3.178], [0.0, 7.636, 3.866], [-1.519, 1.509, 3.866], [-3.038, 7.636, 3.866], [-6.076, 7.636, 3.866], [0.0, 5.727, 4.196], [3.038, 5.727, 4.196], [-3.038, 5.727, 4.196], [-6.076, 5.727, 4.196], [-4.557, 4.734, 4.484], [-1.519, 4.734, 4.484], [-3.038, 10.861, 4.484], [1.519, 4.734, 4.484], [0.003, 1.854, 5.009], [-4.558, 7.99, 5.027], [1.519, 8.0, 5.009], [-1.516, 8.009, 5.014], [-4.556, 4.304, 6.278], [-1.523, 4.249, 6.25], [-3.029, 10.42, 6.273], [1.531, 4.25, 6.252], [0.001, 1.348, 6.762], [1.51, 7.484, 6.762], [-4.54, 7.505, 6.797], [-1.505, 7.524, 6.784], [-3.017, 6.528, 7.032], [-0.005, 6.492, 7.008], [3.031, 6.509, 7.041], [-6.063, 6.541, 7.122], [-0.002, 4.59, 7.41], [3.046, 4.628, 7.437], [-3.03, 4.648, 7.439], [-1.509, 10.779, 7.471], [0.011, 2.674, 8.052], [-3.038, 2.707, 8.054], [-1.503, 8.873, 8.077], [-4.548, 8.844, 8.117], [-1.53, 4.718, 8.825], [1.531, 4.71, 8.814], [-3.01, 10.896, 8.876], [-4.52, 4.773, 8.908], [-1.565, 2.766, 9.377], [1.557, 2.78, 9.397], [0.009, 8.976, 9.388], [-3.026, 9.011, 9.481], [-3.025, 7.147, 9.676], [0.009, 7.087, 9.618], [3.048, 7.026, 9.735], [-5.993, 7.078, 9.965], [-1.499, 6.133, 10.149], [1.483, 6.075, 10.147], [-3.018, 12.239, 10.331], [-4.43, 6.107, 10.386], [-0.032, 3.066, 10.504], [-1.457, 9.266, 10.686], [-3.088, 2.999, 10.701], [-4.475, 9.352, 10.81], [0.17, 3.687, 11.654], [-4.192, 10.024, 11.996], [-1.283, 9.238, 12.015], [-3.322, 2.53, 11.97], [1.006, 5.119, 12.054], [-1.635, 5.955, 12.178], [-3.295, 5.834, 12.257], [-3.296, 11.482, 12.244], [1.582, 6.671, 12.305], [0.195, 3.43, 13.75], [2.388, 7.918, 13.782], [-0.093, 9.018, 13.733], [-2.59, 10.062, 13.735], [0.348, 0.688, 13.754], [2.534, 5.134, 13.676], [-0.035, 6.233, 13.739], [-4.818, 5.7, 13.758], [-2.294, 4.51, 13.766], [-2.49, 7.305, 13.764], [-4.942, 8.45, 13.803], [-3.201, 5.89, 15.239], [-0.98, 10.333, 15.231], [-3.448, 11.467, 15.24], [1.642, 6.458, 15.268], [-0.567, 2.011, 15.261], [-0.696, 4.781, 15.251], [-0.856, 7.59, 15.247], [-3.078, 3.096, 15.278], [1.777, 3.699, 15.239], [-5.671, 7.012, 15.269], [-3.334, 8.687, 15.266], [0.178, 3.441, 15.986], [0.024, 6.238, 15.962], [-2.455, 7.342, 15.968], [-4.935, 8.472, 15.948], [2.398, 7.905, 15.976], [-0.106, 9.013, 15.985], [-2.582, 10.124, 15.974], [2.534, 5.118, 15.96], [-2.317, 4.544, 15.954], [-4.804, 5.658, 15.95], [0.309, 0.659, 15.941], [-0.71, 4.779, 17.488], [-0.847, 7.563, 17.496], [-3.331, 8.677, 17.501], [1.786, 3.666, 17.483], [-3.064, 3.097, 17.506], [-0.989, 10.332, 17.497], [-3.472, 11.465, 17.476], [1.64, 6.447, 17.472], [-3.194, 5.882, 17.47], [-5.677, 7.005, 17.49], [-0.567, 1.992, 17.514], [0.173, 3.449, 19.04], [0.033, 6.232, 19.036], [-2.452, 7.343, 19.045], [-4.938, 8.46, 19.04], [2.388, 7.905, 19.046], [-0.106, 9.012, 19.049], [-2.595, 10.127, 19.031], [2.516, 5.117, 19.038], [-2.315, 4.558, 19.035], [-4.803, 5.674, 19.019], [0.311, 0.661, 19.037], [-0.709, 4.789, 19.734], [-0.852, 7.566, 19.732], [-3.334, 8.683, 19.74], [1.776, 3.672, 19.729], [-3.056, 3.115, 19.742], [-0.989, 10.355, 19.732], [-3.476, 11.47, 19.727], [1.635, 6.458, 19.728], [-3.196, 5.897, 19.714], [-5.681, 7.014, 19.729], [-0.566, 2.006, 19.738], [0.17, 3.461, 21.269], [0.038, 6.253, 21.269], [-2.454, 7.35, 21.275], [-4.943, 8.471, 21.284], [2.385, 7.912, 21.29], [-0.108, 9.025, 21.288], [-2.591, 10.152, 21.264], [2.51, 5.132, 21.276], [-2.315, 4.577, 21.27], [-4.801, 5.671, 21.24], [0.305, 0.67, 21.29], [-0.707, 4.791, 22.816], [-0.857, 7.572, 22.802], [-3.329, 8.686, 22.819], [1.772, 3.688, 22.802], [-3.054, 3.123, 22.798], [-1.0, 10.356, 22.785], [-3.487, 11.46, 22.798], [1.639, 6.454, 22.82], [-3.199, 5.893, 22.781], [-5.671, 6.997, 22.778], [-0.574, 2.015, 22.806]]}}], "notes_on_the_results": {"notes": ["at electron barriers under 0.31 eV the Fermi level is inside r²SCAN's own conduction band, whose electrons may hold the barrier up", "the search could add or remove atoms at the chemical potentials given, as if from a reservoir, and the interface energy includes what that gained; had the two crystals been their only source, with pure elements left over, the same cells would give 3.56 J/m², or less if those elements reacted in turn", "the valence edge is the highest level on the k-mesh, without spin–orbit coupling, so the gap and the hole barrier may be a little over this method's converged values"]}, "run_times": ["structure search with the learned potential PET-MAD (289 atoms): 2,011 s on 16 vCPUs (AMD EPYC).", "r²SCAN relaxation (289 atoms): 862 s on 16 vCPUs (Intel Xeon).", "r²SCAN single point (289 atoms): 927 s on 60 vCPUs (Intel Xeon)."]}